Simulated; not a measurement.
{"material": "amorphous Si₇₃Al₁₅Na₁₂ oxide", "nominal_atomic_percent": {"Al": 5.46, "Na": 4.37, "O": 63.57, "Si": 26.59}, "how_its_cells_were_made": "The learned potential PET-MAD-S 1.6 cooled 6 melts of about 102 atoms (starting temperature 4200 to 4500 K) at 92 to 99 K/ps, with its pressure corrected to DFT's, to 45% of their starting temperature, and then to 300 K in a few ps. VASP, in r²SCAN+rVV10 without spin, then relaxed each glass's atoms and volume at 0 K. Springs kept the hot anions from pairing. So fast a quench leaves more disorder than a real glass has, and the composition may really crystallise or unmix.", "cell": "Number 6 of 6. One cell's values scatter about the glass's.", "atoms_in_the_cell": {"Al": 5, "Na": 5, "O": 64, "Si": 27}, "structure": {"method": "A learned potential's quench, last relaxed in r²SCAN+rVV10 by our DFT code.", "cubic_cell_side_angstrom": 11.56, "positions_angstrom": {"Al": [[5.37, 8.44, 3.84], [1.44, 2.61, 9.92], [7.8, 4.83, 11.47], [10.69, 6.13, 10.53], [4.15, 10.45, 9.33]], "Na": [[7.6, 7.35, 6.39], [5.14, 6.95, 9.39], [3.48, 9.84, 1.3], [10.86, 5.49, 6.63], [5.01, 5.96, 1.49]], "O": [[11.47, 0.04, 9.29], [3.62, 0.91, 6.1], [7.22, 6.1, 10.45], [5.05, 1.43, 3.97], [2.92, 6.07, 9.61], [6.21, 9.67, 4.64], [3.67, 8.87, 3.58], [9.19, 0.05, 11.29], [2.41, 7.88, 0.22], [5.71, 10.31, 8.59], [6.06, 8.12, 2.24], [1.9, 1.1, 10.62], [9.88, 2.33, 0.64], [1.79, 6.58, 2.41], [10.07, 1.34, 7.47], [4.22, 11.16, 10.97], [0.24, 6.45, 0.24], [0.75, 2.4, 8.35], [3.0, 10.93, 8.13], [5.01, 2.03, 10.32], [11.55, 0.16, 0.51], [6.3, 0.28, 6.04], [5.06, 1.35, 1.34], [8.21, 10.26, 9.45], [1.5, 10.03, 10.78], [9.61, 4.8, 11.26], [9.62, 0.35, 2.37], [8.62, 4.74, 3.57], [2.98, 7.7, 5.82], [2.44, 10.23, 5.53], [5.8, 3.86, 8.57], [8.49, 7.14, 2.66], [1.85, 5.91, 7.3], [7.73, 8.24, 0.21], [1.3, 7.93, 9.2], [6.46, 5.08, 6.37], [7.18, 3.37, 10.82], [6.69, 0.18, 11.19], [5.86, 4.79, 3.76], [6.96, 0.17, 2.63], [3.89, 5.24, 5.58], [2.72, 5.27, 0.49], [7.62, 9.7, 6.87], [7.91, 1.18, 9.09], [7.08, 5.04, 1.46], [10.87, 6.34, 3.26], [4.9, 4.7, 10.82], [1.08, 8.34, 4.14], [8.45, 10.99, 4.64], [7.01, 2.73, 2.71], [9.72, 2.95, 9.51], [8.36, 9.63, 2.31], [7.17, 8.09, 8.97], [5.67, 7.09, 4.93], [3.71, 8.81, 9.79], [9.3, 6.6, 5.31], [0.1, 5.65, 9.13], [8.06, 3.14, 7.37], [0.32, 3.46, 10.95], [2.84, 3.55, 9.83], [5.59, 2.7, 6.22], [0.97, 0.34, 6.79], [9.55, 7.33, 10.05], [1.35, 5.82, 4.85]], "Si": [[2.57, 6.14, 5.88], [2.52, 11.39, 6.68], [7.2, 4.32, 2.9], [10.08, 0.73, 0.87], [7.13, 9.65, 8.44], [2.54, 8.85, 4.74], [8.38, 11.07, 3.01], [7.65, 8.26, 1.85], [0.82, 11.5, 10.66], [7.15, 10.56, 5.54], [6.01, 1.45, 2.66], [5.21, 0.8, 11.36], [1.7, 6.52, 0.82], [5.1, 1.28, 5.59], [5.45, 5.53, 5.15], [6.52, 3.63, 7.14], [7.99, 0.07, 10.27], [2.21, 8.66, 10.33], [3.29, 4.82, 10.59], [0.79, 6.8, 3.66], [8.95, 2.15, 8.33], [1.51, 6.36, 8.81], [0.06, 1.02, 7.96], [9.3, 6.25, 3.77], [10.31, 3.3, 10.98], [7.99, 7.51, 10.32], [5.75, 3.44, 10.13]]}}, "density": {"method": "The volume that VASP's r²SCAN+rVV10 gave after the learned potential's quench.", "known_error": "It was 4% from the measured density (root mean square) in 45 oxide glasses and dense films.", "g_per_cm3": 2.18}, "thermal_conductivity": {"method": "Calculated by the harmonic theory of Allen and Feldman, in r²SCAN+rVV10 without spin, by our plane-wave PAW DFT code. That relaxed the cell's atoms again at its volume, to 0.003 eV/Å, and found its force constants by perturbation theory, at 500 eV and Γ. They were interpolated to 4×4×4 wavevectors, with the long-ranged forces of the Born charges. A mode's diffusivity sums its couplings to the others by the heat flux, and we gave that sum's delta function a Gaussian's standard deviation of 1.4 meV, which is four spacings of the lower half of the modes. The modes have Bose–Einstein statistics, and the structure is frozen at every temperature. Anharmonicity, the long free paths of sound waves, any electrons' heat and a film's interfaces are left out.", "known_error": "It usually reads low, and it failed its check on films. For about 55 bulk oxide glasses at room temperature, it gave a median 0.8 of the measured value, and 0.65 to 1.1 for eight in ten. About a quarter of those were measured as diffusivities, which we multiplied by our own heat capacities. For 19 oxide and nitride films the median was 0.8 too, but that range was 0.5 to 1.6, and it predicted the changes between one laboratory's films no better than assuming none. In–Zn and In–Ga–Zn oxides read 0.45 to 0.75, and no oxide of Hf or Zr could be checked. Other temperatures are nearly unchecked, and the cold values can be much lower still, as Si₃N₄'s was at 100 K.", "at_300_k_w_per_m_k": 0.881, "along_x_y_and_z_at_300_k_w_per_m_k": [0.846, 0.865, 0.932], "by_temperature_w_per_m_k": {"100 K": 0.45, "150 K": 0.617, "200 K": 0.733, "250 K": 0.817, "300 K": 0.881, "400 K": 0.968, "500 K": 1.02, "600 K": 1.06}}, "dielectric_response": {"method": "Perturbation theory in r²SCAN+rVV10 by our DFT code, on a shifted 2×2×2 mesh, with the ions' part from the harmonic modes at Γ. One soft mode can dominate that part in a cell.", "known_error": "These weren't themselves checked against measurements. In 356 oxide cells both constants were a median 2% above those of a method in VASP, whose static constant erred by about 25% against measured oxides. That one was 1.6 to 1.8 times too high for five of nine films with much La or Zr, and only 0.4 to 0.6 of the four highest measured constants, those of Nb₂O₅, SrTa₂O₆, LaLuO₃ and a bismuth borate.", "electronic_dielectric_constant": 2.12, "static_dielectric_constant": 4.93, "mean_born_charges_e": {"Al": 2.55, "Na": 1.1, "O": -1.6, "Si": 3.13}}, "run_times": ["r²SCAN+rVV10 relaxation, perturbation theory with a field and Allen–Feldman sums in our DFT code (101 atoms): 502 s on 16 vCPUs (AMD EPYC)."]}